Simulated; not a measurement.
{"material": "amorphous Al₄₁Ca₂₇Ge₂₁Si₁₁ oxide", "family": "silicate glasses and oxynitrides", "design": {"base": "Al", "second": "Ca", "second_percent": 27, "third": "Si", "third_percent": 11, "fourth": "Ge", "fourth_percent": 21, "nitrogen": 0}, "nominal_atomic_percent": {"Al": 16.24, "Ca": 10.69, "Ge": 8.32, "O": 60.4, "Si": 4.36}, "method": "One cell of this glass, which learned potentials quenched from the melt and DFT then relaxed. One cell's values scatter about the glass's. Springs kept the hot anions from pairing. So fast a quench leaves more disorder than a real glass has, and the composition may really crystallise or unmix. VASP then calculated the cells in r²SCAN+rVV10 at one k-point, without spin. A cell counts as relaxed if no force is over 0.15 eV/Å. A learned potential proposes how the ions follow a strain or a field, and directions in which it slides are pinned. That can leave one cell's modulus a fifth too high. The moduli are Voigt's averages, an upper bound. Neighbours are counted within 1.32 times the cation's usual distance to its three nearest anions, and their means are over the cations. The mean bond length averages each kind of bond's median. The formation energy is from the elements' crystals and molecules, whose runs had their own cutoff and k-meshes, with no correction. The electrons' responses are plain r²SCAN's. The spectrum is of independent electrons on a finer mesh, with the empty bands raised by HSE06's shift. Tauc's line is fitted where α is 30,000 to 200,000 per cm, and no gap is given where it ends well below the cells' lowest transitions. The index is at 633 nm, from ε∞ in a finite field, with that spectrum's dispersion.", "check_against_measurements": {"summary": "Against measurements on dense films and bulk glasses of oxides and oxynitrides, this method's mean error, and its root-mean-square error in a change, were: density 1% low and 5% (45 cases); Young's modulus 18% low and 21% (29 cases); index 1% high and 3% (34 cases); dielectric constant κ 3% low and 37% (76 cases); Tauc gap 13% low and 23% (31 cases, and 1 with no value). Over amorphous materials of all sorts, they were 1% high and 2% for 50 bond lengths, and 1% high and 13% for 53 coordination numbers. No formation energy or thermal conductivity was compared.", "properties": {"density": {"bar": "met", "least_change_taken_as_resolved": "12%"}, "Young's modulus": {"bar": "missed, with an error in a change of 21% (23% among films), against a bar of 11% and 64% for predicting no change", "least_change_taken_as_resolved": "26%"}, "refractive index": {"bar": "missed, with an error in a change of 4.1% among films, against a bar of 3.5% and 19% for predicting no change", "least_change_taken_as_resolved": "7%"}, "dielectric constant κ": {"bar": "missed, with an error in a change of 37% (45% among films), against a bar of 15% and 90% for predicting no change", "least_change_taken_as_resolved": "45%"}, "Tauc gap": {"bar": "missed, with an error in a change of 23%, against a bar of 9% and 39% for predicting no change", "least_change_taken_as_resolved": "26%"}, "mean bond length": {"bar": "missed, with an error in a change of 2.7% among films, against a bar of 2% and 22% for predicting no change", "least_change_taken_as_resolved": "4%"}, "mean coordination number": {"bar": "missed, with an error in a change of 13% (15% among films), against a bar of 10% and 69% for predicting no change", "least_change_taken_as_resolved": "17%"}}}, "atoms_in_the_cell": {"Al": 16, "Ca": 11, "Ge": 9, "O": 61, "Si": 4}, "density_g_per_cm3": 3.445, "youngs_modulus_gpa": 97.888, "mean_coordination": 4.925, "mean_bond_length_angstrom": 2.002, "formation_energy_ev_per_atom": -2.862, "static_dielectric_constant": 10.041, "refractive_index": 1.713, "tauc_gap_ev": 4.606, "bulk_modulus_gpa": 85.815, "shear_modulus_gpa": 37.365, "electronic_dielectric_constant": 2.879, "hse06_gap_between_levels_at_gamma_ev": 4.11, "failures": [], "structure_from_the_learned_potential": {"cubic_cell_side_angstrom": 10.825, "positions_angstrom": {"Al": [[10.471, 4.753, 7.309], [0.447, 0.588, 3.751], [7.618, 9.03, 4.287], [0.267, 0.749, 0.57], [10.142, 9.239, 9.58], [9.729, 6.843, 5.007], [0.076, 6.18, 10.238], [10.068, 9.543, 6.267], [5.416, 2.115, 6.324], [3.679, 7.911, 7.214], [4.618, 5.147, 6.987], [0.028, 7.428, 7.712], [8.426, 4.425, 9.19], [9.874, 3.563, 4.19], [6.613, 6.279, 0.128], [1.433, 8.41, 4.938]], "Ca": [[2.49, 2.75, 9.113], [6.052, 0.849, 9.962], [10.171, 1.496, 8.23], [1.792, 3.234, 6.04], [1.512, 5.21, 1.848], [4.473, 8.955, 4.266], [7.403, 7.337, 7.544], [6.388, 1.152, 2.64], [4.46, 8.346, 10.59], [10.759, 8.526, 2.224], [5.157, 3.979, 1.21]], "Ge": [[9.137, 5.275, 1.858], [3.424, 1.719, 3.761], [7.007, 6.101, 3.749], [2.935, 0.349, 6.596], [3.945, 4.989, 3.915], [8.481, 1.071, 5.208], [7.783, 9.157, 1.068], [7.51, 4.043, 5.976], [5.789, 10.02, 7.314]], "O": [[0.026, 10.819, 9.808], [0.284, 7.735, 9.476], [0.378, 7.185, 4.193], [8.639, 4.055, 7.351], [3.935, 1.038, 2.192], [3.092, 6.292, 3.125], [3.398, 0.12, 4.888], [6.928, 10.652, 0.942], [5.002, 2.098, 4.517], [7.026, 2.56, 1.087], [8.909, 4.232, 0.35], [0.722, 8.568, 6.608], [9.674, 1.75, 0.772], [4.26, 2.357, 10.694], [9.325, 9.049, 0.257], [6.286, 9.396, 5.778], [8.892, 8.435, 5.355], [7.377, 5.678, 1.748], [9.49, 8.875, 7.965], [7.649, 0.036, 4.103], [9.215, 0.275, 6.551], [5.877, 0.901, 7.602], [1.685, 5.336, 10.177], [6.422, 7.731, 3.879], [9.735, 6.405, 6.73], [6.259, 9.156, 8.705], [3.667, 1.973, 6.933], [1.198, 5.977, 7.647], [9.892, 1.737, 4.291], [1.686, 1.874, 4.069], [3.328, 3.619, 2.966], [3.922, 9.785, 7.343], [5.631, 4.976, 3.453], [4.951, 5.877, 0.254], [3.991, 10.635, 10.624], [3.444, 4.726, 8.271], [2.208, 8.825, 3.367], [9.964, 5.287, 9.068], [8.829, 6.164, 3.591], [0.241, 10.003, 4.747], [3.056, 7.364, 8.787], [8.199, 2.597, 9.522], [1.878, 1.537, 0.338], [0.404, 10.819, 2.125], [7.267, 5.706, 9.413], [0.601, 3.308, 7.932], [5.073, 6.815, 7.122], [10.326, 4.17, 2.616], [10.723, 4.279, 5.507], [4.317, 8.422, 2.007], [7.287, 2.127, 5.934], [8.426, 8.857, 2.67], [6.753, 7.989, 0.302], [1.366, 0.702, 7.139], [8.136, 3.736, 4.323], [3.558, 4.787, 5.578], [3.02, 7.933, 5.634], [10.301, 6.334, 1.066], [5.825, 3.839, 6.78], [1.866, 7.418, 1.177], [7.183, 5.783, 5.582]], "Si": [[2.389, 5.876, 8.784], [8.452, 2.652, 0.333], [3.45, 1.101, 0.561], [2.897, 7.799, 2.322]]}}, "structure_relaxed_by_dft": {"cubic_cell_side_angstrom": 10.802, "positions_angstrom": {"Al": [[10.449, 4.742, 7.3], [0.442, 0.588, 3.745], [7.597, 9.001, 4.287], [0.269, 0.759, 0.577], [10.139, 9.226, 9.561], [9.712, 6.825, 4.995], [0.084, 6.177, 10.229], [10.062, 9.526, 6.254], [5.395, 2.12, 6.319], [3.674, 7.906, 7.191], [4.625, 5.15, 6.978], [0.03, 7.409, 7.697], [8.411, 4.414, 9.171], [9.859, 3.542, 4.171], [6.586, 6.257, 0.119], [1.44, 8.392, 4.915]], "Ca": [[2.506, 2.771, 9.117], [6.038, 0.855, 9.949], [10.16, 1.5, 8.204], [1.799, 3.26, 6.035], [1.51, 5.174, 1.835], [4.464, 8.95, 4.222], [7.399, 7.327, 7.524], [6.363, 1.146, 2.635], [4.464, 8.336, 10.551], [10.736, 8.511, 2.228], [5.144, 3.973, 1.219]], "Ge": [[9.114, 5.273, 1.866], [3.408, 1.718, 3.761], [6.988, 6.083, 3.729], [2.908, 0.342, 6.588], [3.928, 4.983, 3.908], [8.449, 1.058, 5.191], [7.771, 9.128, 1.068], [7.497, 4.032, 5.961], [5.784, 10.005, 7.303]], "O": [[0.025, 0.008, 9.795], [0.301, 7.722, 9.454], [0.383, 7.162, 4.179], [8.635, 4.036, 7.34], [3.918, 1.02, 2.194], [3.073, 6.275, 3.104], [3.383, 0.118, 4.88], [6.913, 10.626, 0.946], [4.987, 2.102, 4.518], [7.0, 2.555, 1.083], [8.877, 4.232, 0.352], [0.732, 8.535, 6.586], [9.655, 1.754, 0.787], [4.257, 2.353, 10.686], [9.314, 9.016, 0.253], [6.275, 9.375, 5.765], [8.88, 8.413, 5.349], [7.341, 5.672, 1.749], [9.485, 8.861, 7.949], [7.614, 0.02, 4.086], [9.193, 0.269, 6.537], [5.857, 0.914, 7.595], [1.684, 5.312, 10.157], [6.397, 7.714, 3.87], [9.719, 6.386, 6.714], [6.263, 9.145, 8.699], [3.639, 1.973, 6.921], [1.201, 5.956, 7.628], [9.858, 1.721, 4.267], [1.664, 1.876, 4.081], [3.306, 3.604, 2.964], [3.914, 9.764, 7.336], [5.613, 4.951, 3.452], [4.923, 5.854, 0.233], [3.978, 10.608, 10.599], [3.452, 4.72, 8.256], [2.208, 8.811, 3.34], [9.948, 5.282, 9.057], [8.82, 6.152, 3.577], [0.245, 9.974, 4.731], [3.051, 7.356, 8.764], [8.184, 2.588, 9.502], [1.872, 1.552, 0.347], [0.413, 10.792, 2.121], [7.245, 5.691, 9.383], [0.615, 3.305, 7.923], [5.072, 6.82, 7.117], [10.318, 4.157, 2.605], [10.693, 4.258, 5.5], [4.315, 8.388, 1.979], [7.266, 2.126, 5.919], [8.411, 8.818, 2.672], [6.74, 7.963, 0.294], [1.328, 0.658, 7.122], [8.12, 3.733, 4.294], [3.551, 4.797, 5.579], [3.027, 7.925, 5.606], [10.273, 6.334, 1.069], [5.814, 3.838, 6.775], [1.847, 7.395, 1.154], [7.173, 5.774, 5.567]], "Si": [[2.393, 5.864, 8.77], [8.43, 2.649, 0.339], [3.438, 1.096, 0.569], [2.887, 7.775, 2.294]]}}, "run_times": ["melt and quench on the learned potential PET-MAD-S 1.6 (with VASP's single points, to correct its pressure), 6 runs (96 to 101 atoms): 6,044 to 7,445 s each on 4 vCPUs (AMD EPYC).", "r²SCAN+rVV10 relaxation in VASP, 6 runs (96 to 101 atoms): 438 to 853 s each on 16 vCPUs (AMD EPYC, Intel Xeon).", "r²SCAN response to a field in VASP, 4 runs (96 to 101 atoms): 1,383 to 2,204 s each on 16 vCPUs (AMD EPYC, Intel Xeon).", "r²SCAN+rVV10 force constants in VASP, 4 runs (96 to 101 atoms): 1,216 to 1,330 s each on 16 vCPUs (AMD EPYC, Intel Xeon).", "r²SCAN+rVV10 elastic constants in VASP, 6 runs (96 to 101 atoms): 1,458 to 2,169 s each on 16 vCPUs (AMD EPYC, Intel Xeon).", "HSE06 levels in VASP, 4 runs (96 to 101 atoms): 179 to 281 s each on 16 vCPUs (AMD EPYC, Intel Xeon).", "r²SCAN optical spectrum in VASP, 4 runs (96 to 101 atoms): 698 to 1,177 s each on 16 vCPUs (AMD EPYC, Intel Xeon)."]}